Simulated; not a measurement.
{"formula": "K3PuBr6", "space_group": "R-3", "property": "relaxed structure and formation energy", "method": {"name": "r²SCAN+U (U = 1 eV on Pu)", "program": "dft", "known_error": "On 18 oxides and halides of Np and Pu in our tests, each left out of the fit of its elements' energies, it missed measured formation enthalpies by 0.04 eV per atom on average, but, partly against estimated enthalpies, it put some halides 0.05 to 0.27 too low."}, "notes": ["A learned potential took the relaxation's first steps, and DFT finished it. No distortion of lower symmetry was looked for, except any that an order of spins or orbitals brings, so the crystal may be unstable against one.", "The values with spin–orbit coupling rest on a further run, with no atom moved and the spins started along c. All the others leave it out.", "The hull is built from a list of measured and predicted phases of these elements, in the same method. Most of those were relaxed by a learned potential and then loosely by DFT, which in a few left the potential's cell as it was.", "The energies of the metals with a U, and of O₂, F₂ and Cl₂, each have a shift that is fitted to measured formation enthalpies.", "The density takes Pu's mass number as 244.", "A label such as Pu1 counts that element's sites, in the structure's order.", "The formation energy is relative to bcc K, Pu's fitted energy and solid Br₂.", "Our list of phases has no other structure of this formula, so none was compared.", "The moments on plutonium are the spins alone, without the orbital moment, which opposes the spin and is usually as large or larger. The real moments on plutonium, and their order, may be quite different, or they may vanish. With five 5f electrons plutonium's real moment is about 1 μB at most, and with six it is zero, so a larger spin here doesn't mean a larger real moment.", "Plutonium has no stable isotope, so this crystal is radioactive.", "The formation energy isn't corrected for spin–orbit coupling.", "In our tests on NpO₂ and PuO₂, the gap in r²SCAN+U was 0.9 to 1.4 eV too narrow (against the measured gaps in McCleskey et al., J. Appl. Phys. 113, 013515, 2013).", "With spin–orbit coupling a gap in r²SCAN+U is usually too narrow, so it needn't be nearer the real one than the gap without.", "r²SCAN+U can choose the wrong magnetic order, or give one to a crystal that really has none."], "caution": "Some of these results are doubtful; see the notes after them.", "values": {"formation_energy_eV_per_atom": -2.005, "energy_above_hull_meV_per_atom": 23, "band_gap_eV": 1.99, "gap_is_direct": true, "least_direct_gap_eV": 1.99, "density_g_per_cm3": 3.44, "volume_Å3_per_atom": 40.64, "magnetic_order": "ferromagnetic", "kind_of_order_is_decided_in_this_method": false, "net_moment_μB_per_formula_unit": 5.0, "band_gap_with_spin_orbit_eV": 1.83, "dimensions_of_bonding": 3, "is_polar": false, "nearest_neighbours_Å": {"Pu–Br": 2.89, "K–Br": 3.27}, "neighbours": {"K": "6 Br at 3.27 to 3.35 Å", "Pu1": "6 Br at 2.89 Å [PuBr₆ octahedron]", "Pu2": "6 Br at 2.90 Å [PuBr₆ octahedron, angles 87 to 93°]", "Br1": "1 Pu at 2.90 Å and 3 K (1 at 3.29, 1 at 3.34 and 1 at 3.35 Å)", "Br2": "1 Pu at 2.89 Å and 3 K (1 at 3.27, 1 at 3.29 and 1 at 3.33 Å)"}, "lowest_mixture_of_other_formulas": [{"formula": "K2PuBr5", "space_group": "Pnma", "share_of_atoms": 0.8, "formation_energy_eV_per_atom": -2.038, "structure_is_by_analogy": true}, {"formula": "KBr", "space_group": "Fm-3m", "share_of_atoms": 0.2, "formation_energy_eV_per_atom": -1.988, "structure_is_from": "the Materials Project"}], "energy_above_that_mixture_meV_per_atom": 23}, "structure": {"cell": {"a": 13.339, "c": 15.825}, "sites": [["K", "18f", 0.0501, 0.2719, 0.2014], ["Pu", "3a", 0, 0, 0], ["Pu", "3b", 0, 0, 0.5], ["Br", "18f", 0.0207, 0.1919, 0.4006], ["Br", "18f", 0.0327, 0.188, 0.8916]], "relaxed_in": "r²SCAN+U (U = 1 eV on Pu)", "before_relaxation": {"source": "a calculated one from the Alexandria database", "space_group": "R-3", "cell": {"a": 13.459, "c": 15.987}, "sites": [["K", "18f", 0.0488, 0.2713, 0.2024], ["Pu", "3a", 0, 0, 0], ["Pu", "3b", 0, 0, 0.5], ["Br", "18f", 0.0223, 0.1914, 0.4023], ["Br", "18f", 0.032, 0.1851, 0.8915]]}}, "notes_on_the_results": {"notes": ["The magnetic order is undecided, since the lowest states are too close to rank with confidence. The spins lie 7.9 Å or more apart and hardly couple, so they would be paramagnetic at all but the lowest temperatures.", "An order of the f orbitals strains the crystal by up to 0.3% and shifts atoms by up to 0.02 Å, which is averaged out in the structure that is given.", "Occupations of the f shells' natural orbitals, out of 1 for each spin, with U = 1 eV on Pu: Pu1, majority 1.00 × 3, 0.99 × 2, 0.07 × 2 and minority 0.04 × 2, 0.03, 0.01 × 3, 0.00; Pu2, majority 1.00 × 3, 0.99 × 2, 0.08, 0.07 and minority 0.04 × 2, 0.03, 0.02, 0.01 × 2, 0.00. These 5f orbitals are found without spin–orbit coupling, which would mix them, so the real states are combinations of them.", "The electrons with a U may settle in several states, and this is the lowest that a search found in this cell. The orbitals with a U have less symmetry than the starting structure, and the atoms were free to follow.", "The band gap is direct, at the zone-boundary point k = (0.5, 0.5, 0). Both edges of the gap belong to the majority spin. Here k is in the reciprocal axes of the conventional cell."]}, "run_times": {"relaxation_and_ground_state": ["The learned potential PET-OMat, first guess at the structure, which DFT may not use (20 atoms): 7 s on 4 vCPUs (AMD EPYC).", "r²SCAN+U single point, 21 runs (spin-polarised): from 25 s (20 atoms, 16 k-points, light settings) to 21 min (20 atoms, 3×3×3 k-mesh) on 16 vCPUs, summing to 62 min.", "r²SCAN+U single point, 2 runs (20 atoms, 8 k-points, spin-polarised, light settings): 71 to 73 s each on 4 vCPUs (Intel Xeon).", "r²SCAN+U search for the lowest filling of the orbitals, 3 runs (20 atoms, 4 k-points, spin-polarised, light settings): 77 s to 24 min each on 4 vCPUs (Intel Xeon), summing to 37 min.", "r²SCAN+U relaxation, 6 runs (spin-polarised): from 2.9 min (20 atoms, 48 k-points, 2 steps) to 16 min (40 atoms, 24 k-points, 2 steps) on 16 vCPUs, summing to 57 min.", "r²SCAN+U single point with band energies, 3 runs (20 atoms, spin-polarised): from 75 s (12 k-points, bands at 18 k-points) to 3.7 min (48 k-points, bands at 51 k-points) on 16 vCPUs (Intel Xeon), summing to 8.0 min.", "r²SCAN+U+SOC single point with band energies (20 atoms, 12 k-points, bands at 18 k-points): 11 min on 16 vCPUs (Intel Xeon).", "r²SCAN+U+SOC single point with band energies (20 atoms, 12 k-points, with a search for the band edges over many further k-points): 64 min on 32 vCPUs (Intel Xeon).", "Together these used 73 vCPU-hours."]}}